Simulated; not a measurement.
{"formula": "ScMgNiRu", "space_group": "F-43m", "property": "relaxed structure and formation energy", "method": {"name": "r²SCAN", "program": "dft", "known_error": "On alloys and other crystals with few anions or none in our tests, it missed measured formation enthalpies by 0.05 eV per atom and volumes by 1.5% on average. Its competing phases and elements may have used any of our builds. Put on one zero, their energies agreed within 0.13 meV per atom in nine of ten, but about one magnetic run in fifty ended in another state."}, "notes": ["A learned potential took the relaxation's first steps, and DFT finished it. No distortion of lower symmetry was looked for, except any that an order of spins or orbitals brings, so the crystal may be unstable against one.", "The hull is built from a list of measured and predicted phases of these elements, in the same method. Most of those were relaxed by a learned potential and then loosely by DFT, which in a few left the potential's cell as it was.", "In our tests the cohesive energies of 22 transition metals missed by 0.4 eV per atom on average, and a compound carries its elements' errors in proportion.", "The states at the Fermi level are averaged over about 0.1 eV.", "Our list of phases has no other structure of this formula, so none was compared."], "structure": {"cell": {"a": 6.224}, "sites": [["Sc", "4a", 0, 0, 0], ["Mg", "4b", 0.5, 0.5, 0.5], ["Ni", "4c", 0.25, 0.25, 0.25], ["Ru", "4d", 0.75, 0.75, 0.75]], "relaxed_in": "r²SCAN", "before_relaxation": {"source": "a calculated one from the Alexandria database", "space_group": "F-43m", "cell": {"a": 6.275}, "sites": [["Sc", "4a", 0, 0, 0], ["Mg", "4b", 0.5, 0.5, 0.5], ["Ni", "4c", 0.25, 0.25, 0.25], ["Ru", "4d", 0.75, 0.75, 0.75]]}}, "values": {"formation_energy_eV_per_atom": -0.282, "energy_above_hull_meV_per_atom": 102, "cohesive_energy_eV_per_atom": 4.45, "band_gap_eV": 0.0, "states_at_fermi_level_per_eV_per_atom": 0.57, "unenhanced_sommerfeld_coefficient_mJ_per_K2_per_mol_of_atoms": 1.34, "density_g_per_cm3": 6.31, "volume_Å3_per_atom": 15.07, "magnetic_order": "none", "dimensions_of_bonding": 3, "is_polar": false, "nearest_neighbours_Å": {"Mg–Ni": 2.7, "Sc–Ni": 2.7, "Sc–Ru": 2.7}, "neighbours": {"Sc": "4 Ni at 2.70 Å, 4 Ru at 2.70 Å and 6 Mg at 3.11 Å", "Mg": "4 Ni at 2.70 Å, 4 Ru at 2.70 Å and 6 Sc at 3.11 Å", "Ni": "4 Mg at 2.70 Å, 4 Sc at 2.70 Å and 6 Ru at 3.11 Å", "Ru": "4 Sc at 2.70 Å, 4 Mg at 2.70 Å and 6 Ni at 3.11 Å"}, "lowest_mixture_of_other_formulas": [{"formula": "Sc4NiRu3", "space_group": "P4/mmm", "share_of_atoms": 0.419, "formation_energy_eV_per_atom": -0.587, "structure_is_from": "Alexandria"}, {"formula": "ScMgNi4", "space_group": "F-43m", "share_of_atoms": 0.244, "formation_energy_eV_per_atom": -0.381, "structure_is_by_analogy": true}, {"formula": "Mg3Ru2", "space_group": "P4_132", "share_of_atoms": 0.233, "formation_energy_eV_per_atom": -0.138, "structure_is_from": "the Materials Project"}, {"formula": "Mg2Ni", "space_group": "P6_222", "share_of_atoms": 0.105, "formation_energy_eV_per_atom": -0.123, "structure_is_from": "the Materials Project"}], "energy_above_that_mixture_meV_per_atom": 102}, "notes_on_the_results": {"notes": ["The formation energy is relative to hcp Sc (ferromagnetic in r²SCAN, unlike the real metal; the moments lower that metal by about 40 meV per Sc atom), hcp Mg, ferromagnetic fcc Ni and hcp Ru.", "No lower state came from starting with parallel or opposed spins."]}, "run_times": {"relaxation_and_ground_state": ["The learned potential PET-OMat, first guess at the structure, which DFT may not use (4 atoms): 15 s on 4 vCPUs (AMD EPYC).", "r²SCAN single point, 7 runs: from 4 s (4 atoms, 8×8×8 k-mesh, light settings) to 10 s (8 atoms, 256 k-points, spin-polarised, light settings) on 4 vCPUs, summing to 48 s.", "r²SCAN relaxation, 2 runs (4 atoms): 10 s (15×15×15 k-mesh, 2 steps) and 12 s (9×9×9 k-mesh, 4 steps) on 4 vCPUs (Intel Xeon).", "r²SCAN single point with band energies (4 atoms, 9×9×9 k-mesh, bands at 132 k-points): 10 s on 4 vCPUs (Intel Xeon).", "Together these used 6.3 vCPU-minutes."]}}